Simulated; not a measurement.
{"property": "adsorption energy beyond DFT", "adsorbate": "EtSH", "adsorbate_name": "ethanethiol", "adsorbate_formula": "C2H6S", "surface": "bare Ru(0001)", "series": ["Adsorption of H2S and the thiols, RSH, on bare Ru(0001), changing the group R", "Adsorption of ethyl compounds, EtX, on bare Ru(0001), changing the head group X", "Adsorption of EtSH on the close-packed faces of bare metals, changing the metal", "Adsorption of EtSH on the metals, nitrides and oxides that meet in selective deposition, changing the surface", "Adsorption of EtSH on Ru(0001), changing how the surface is ended"], "definition": "The energy of the slab with one adsorbate, less those of the relaxed clean slab and the free adsorbate, so that a negative one means binding. It has no zero-point, thermal or spin–orbit term.", "slab": "The slab was cut from the bulk crystal, with 4 atomic layers. The lowest 2 are held at the bulk's places. Its cell has 64 Ru, and one adsorbate on one side, which is 0.99 per nm².", "structures": "A value beyond DFT is from single points on r²SCAN+rVV10's lattice and structures, and not at its own minimum. The structure with the adsorbate is the lowest found in which it stays whole, from poses that learned potentials proposed. Its S is bonded to 2 Ru of the surface.", "methods": {"RPA": "Exact exchange and the RPA's correlation on PBEsol's orbitals, with PAW, cutoffs of 570 eV for the orbitals and 200 eV for the response, and the DFT code's own corrections for that cutoff and for the mesh. It takes the whole slab, without spin, in a cell 24 Å high, with a shifted 2×2 mesh, and the free adsorbate in a box. The slab has Fermi–Dirac smearing of 0.1 eV.", "the functionals": "Plane-wave PAW DFT, with a dipole correction and Gaussian smearing of 0.2 eV, extrapolated to none. r²SCAN+rVV10 relaxed the slabs at a cutoff of 570 eV with a shifted 2×2 mesh, and their energies are single points with a shifted 3×3 mesh. rev-vdW-DF2 and vdW-DF2 each relaxed the lowest structure and its references again, with no search of its own (so a looser form may be lower in it) and with the slab scaled to its own lattice, at 510 eV (570 for vdW-DF2). The free adsorbate is in a box, at Γ with 0.01 eV of smearing, relaxed from a conformer that the learned potential OrbMol chose. The DFT code's cutoffs are the middle of a smooth edge, and its single points have its search for lower electronic states. The slab's runs have no spin."}, "known_errors": {"beyond DFT": "Against 16 measured energies of NH₃ and small organic molecules on Cu, Ag, Au and Pt, RPA erred by 0.12 eV (18%) on average, and missed our marks for changes between like cases; r²SCAN+rVV10 erred by 0.22 eV (31%) in the same cases. In tests of convergence alone, a finer mesh or a higher response cutoff moved the RPA by 0.01 eV (1%) on average.", "the functionals": "Against 16 measured energies of NH₃ and small organic molecules on Cu, Ag, Au and Pt, r²SCAN+rVV10 failed our check. It missed them by 0.22 eV on average (31% of their mean), always binding too strongly, and changes between like cases by 0.22 eV (42%). The other methods' errors in the energies were 11% in rev-vdW-DF2, 34% in vdW-DF2 and 55% in RPBE (4 cases). Against the RPA on its own structures, on Cu, Ru, Mo and TiN, r²SCAN+rVV10 bound molecules more strongly by 0.42 eV on average (44%, in 38 cases), and atoms and radicals by 0.45 eV (12%, in 17). rev-vdW-DF2 did so by 21% and 13%. In 70 random cases, two searches that were at least as thorough as this one differed by over 0.05 eV in five (by up to 1.2 eV, or about 50%), and in a sixth only one of them found a minimum with the molecule whole. So a lower structure is missed in a few per cent or more. In 25 cases, 1.3 to 2 times the area moved the energy by 0.02 eV on average (1%), and 0.19 at most. On ten metallic faces two more held layers moved CO's and O's energies by 0.06 eV on average (2%), and by 0.13 at most."}, "notes": ["In r²SCAN+rVV10 the search also met a lower product of a reaction, so the whole adsorbate is at best metastable."], "adsorption_energy_eV": {"RPA": -1.47, "r²SCAN+rVV10": -1.94, "rev-vdW-DF2": -1.72, "vdW-DF2": -0.93}, "agreement": "All the methods agree on the sign.", "structure": {"about": "In Å, from the slab's nearest atom, with z along the outward normal.", "cell_ang": [[10.788, 0.0, 0.0], [-5.394, 9.343, 0.0], [0.0, 0.0, 27.0]], "adsorbate": ["C 0.10 1.39 3.78", "C -1.26 1.33 3.13", "S -1.35 0.00 1.87", "H 0.13 2.20 4.51", "H 0.35 0.46 4.29", "H 0.87 1.58 3.02", "H -2.08 1.13 3.83", "H -1.50 2.24 2.57", "H -1.31 -1.04 2.75"], "nearest_atoms_of_the_slab": ["Ru 0.00 0.00 0.00", "Ru -2.72 0.01 0.01", "Ru -1.36 2.39 -0.06", "Ru -1.36 -2.40 -0.07", "Ru 1.35 2.34 -0.06", "Ru -4.07 2.34 -0.06", "Ru -2.71 4.67 -0.06", "Ru -0.01 4.67 -0.06", "Ru 2.70 -0.01 -0.06", "Ru -1.36 0.77 -2.11"]}, "run_times": ["the RPA on PBEsol's orbitals, in the DFT code (73 atoms): 184 s on one H200.", "the RPA on PBEsol's orbitals, in the DFT code (64 atoms): 193 s on one H100.", "the RPA on PBEsol's orbitals, for the free adsorbate, in the DFT code (9 atoms): 20 s on one H200."]}